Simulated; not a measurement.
{"formula": "Y4Sc3Rh2", "space_group": "C2/m", "property": "orbital make-up of the electronic states", "method": {"name": "r²SCAN, with Löwdin's projections of the states", "program": "our DFT code", "known_error": "In our tests on 61 crystals, our DFT code and VASP agreed within 0.05 eV on a centre and 1 point on a share nine times in ten, but another choice of orbitals often changes a share by 10 to 60% of itself, and typically moves a centre by 0.1 eV, or by 0.3 for an early metal's d and 0.7 for a metal's p."}, "notes": ["Our DFT code projects the states on free atoms' orbitals, made orthogonal by Löwdin's method, and our own script averages over energy, so counts and shares are approximate.", "A shell's centre is the mean energy of the middle 80% of its filled states, over all its element's atoms, and its marks are the means around their 10% and 90% points. Its count includes its share of the bonds, so a formally empty shell has one too.", "Energies are from the Fermi level, and states are counted down to −12 eV, or −17 for Y 4d and Sc 3d. A shell may have gaps between its marks, so its centre is a mean and needn't be a level. Weight in a distant band can pull a mark far out, and the centre too.", "Densities of states are of both spins, and are converged to about 5%, except beside narrow peaks and in dips. Those at the Fermi level are averaged over about 0.1 eV, so beside a steep edge they take in its tail.", "The rest of the states lies in shells that aren't named, such as most elements' outer s, or in no orbital, as between the atoms. Most metals' empty p shells aren't projected on, so their neighbours' counts and shares take in part of that weight.", "The d shells of Y and Sc are wide enough to take in part of the neighbours' states, so their weight in the filled states and at the Fermi level can be too high."], "caution": "The crystal's structure or ground state is in some doubt; see the notes after the results.", "values": {"filled_shells": {"Y 4d": {"electrons_per_atom": 2.1, "centre_eV": -1.4, "lower_mark_eV": -3.2, "upper_mark_eV": -0.2}, "Sc 3d": {"electrons_per_atom": 1.7, "centre_eV": -1.54, "lower_mark_eV": -3.3, "upper_mark_eV": -0.2}, "Rh 4d": {"electrons_per_atom": 8.5, "centre_eV": -2.91, "lower_mark_eV": -3.5, "upper_mark_eV": -2.0}}, "states_at_the_fermi_level_per_eV_per_atom": 0.85, "mean_states_per_eV_per_atom_in_ranges_from_the_fermi_level": {"−1.5 to 0 eV": 0.8, "−0.3 to 0 eV": 0.8, "0 to 0.3 eV": 1.04, "0 to 1.5 eV": 1.28}, "shares_at_the_fermi_level_percent": {"Y 4d": 52, "Sc 3d": 30, "Rh 4d": 4, "the rest": 14}, "states_at_the_fermi_level_per_eV_per_atom_of_its_element": {"Y 4d": 0.99, "Sc 3d": 0.77, "Rh 4d": 0.16}}, "structure": {"cell": {"a": 16.101, "b": 3.664, "c": 8.48, "beta": 112.5}, "sites": [["Y", "4i", 0.2293, 0, 0.1613], ["Y", "4i", 0.3819, 0, 0.6145], ["Sc", "2a", 0, 0, 0], ["Sc", "4i", 0.0712, 0, 0.6917], ["Rh", "4i", 0.3868, 0, 0.0685]], "relaxed_in": "r²SCAN", "starting_structure": "a calculated one from the Alexandria database"}, "ground_state": {"method": "r²SCAN", "program": "our DFT code", "energy_above_hull_meV_per_atom": 59, "magnetic_order": "ferromagnetic"}, "notes_on_the_results": {"notes": ["Within 1.5 eV of the Fermi level the density of states, per eV and atom and averaged over about 0.1 eV, is highest (1.60) at +1.25 eV. Within 1.5 eV of the Fermi level it is lowest (0.59) at the lower end of that range.", "The remaining notes are on the crystal's structure and ground state.", "DFT often gives a metal weak moments that the real one lacks, so this one's may not be real."]}, "run_times": {"this_property": ["Our DFT code, r²SCAN single point with density of states, 2 runs (9 atoms, 500 k-points, 2,916-point k-mesh for the density of states, spin-polarised): 4.0 to 13 min each on 16 vCPUs (AMD EPYC)."]}}